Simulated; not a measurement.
{"formula": "NaCd2Zn2As3", "space_group": "R-3m", "property": "band gap under pressure", "method": {"name": "r²SCAN, from cells of slightly less and more volume with the shape and atoms relaxed, at 0 K", "program": "dft", "known_error": "In our tests of r²SCAN on nine mostly stiff crystals without moments, the gap's dE/d ln V was on average 1.0 eV from the measured one and its dE/dP 7 meV per GPa, though a soft crystal's error per GPa can be many times that."}, "caution": "The crystal's structure or ground state is in some doubt; see the notes after the results.", "structure": {"cell": {"a": 4.209, "c": 35.65}, "sites": [["Na", "3a", 0, 0, 0], ["Cd", "6c", 0, 0, 0.2023], ["Zn", "6c", 0, 0, 0.397], ["As", "3b", 0, 0, 0.5], ["As", "6c", 0, 0, 0.2774]], "relaxed_in": "r²SCAN", "starting_structure": "a calculated one from the Open Quantum Materials Database"}, "values": {"gap_slope_with_pressure_meV_per_GPa": 90.3, "gap_slope_with_log_volume_eV": -3.79, "least_direct_gap_slope_with_log_volume_eV": -3.79, "hydrostatic_bulk_modulus_GPa": 41.9}, "ground_state": {"method": "r²SCAN", "program": "dft", "energy_above_hull_meV_per_atom": 0, "band_gap_eV": 0.23, "magnetic_order": "none"}, "notes_on_the_results": {"notes": ["With 1% less and more volume (steps of 0.01 in ln V), and the shape and atoms relaxed, the pressure changes by +0.43 and −0.41 GPa, which is a bulk modulus of 41.9 GPa. Each 1% of volume changes a by 0.20% and c by 0.60%.", "The r²SCAN gap changes by +38 meV when squeezed and by −38 meV when stretched, so dE/d ln V is −3.79 eV and dE/dP is 90.3 meV per GPa.", "The gap stays direct, so the least direct gap has nearly the same slope.", "The remaining notes are on the crystal's structure and ground state.", "In r²SCAN, a gap as narrow as this crystal's is often half the real one, or less."]}, "run_times": {"this_property": ["r²SCAN relaxation in a fixed cell, 5 runs (8 atoms, 338 k-points): from 9 s (2 steps) to 14 s (4 steps) on 16 vCPUs (Intel Xeon), summing to 56 s.", "r²SCAN single point with band energies, 3 runs (8 atoms, 128 k-points): from 21 s to 22 s (both of those: bands at 88 k-points) on 4 vCPUs (Intel Xeon), summing to 64 s.", "Together these used 19 vCPU-minutes."]}}